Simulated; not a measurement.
{"formula": "CsMnCr(CN)6", "space_group": "F-43m", "property": "magnetic ground state among collinear orders", "method": {"name": "r²SCAN", "program": "dft", "known_error": "On insulators without a U in our tests, it told rightly whether a magnet has a net moment or is an antiferromagnet in 124 of 135, missed measured ordered moments by 0.4 μB on average, and gave an order to 9 of 22 that really have none. Its competing phases and elements may have used any of our builds. Put on one zero, their energies agreed within 0.13 meV per atom in nine of ten, but about one magnetic run in fifty ended in another state."}, "notes": ["The moments are spins alone, and a site's is that within a sphere whose radius is about 0.4 of its atom's shortest bond."], "caution": "Some of these results are doubtful; see the notes after them.", "values": {"magnetic_order": "ferrimagnetic", "kind_of_order_is_decided_in_this_method": true, "net_moment_μB_per_formula_unit": 2.0, "magnetisation_T": 0.074, "site_moments_μB": {"Mn": 4.2, "Cr": -2.21, "C": 0.03}, "list_of_orders": [{"order": "the ground state's order (spins opposed in all of the Cr–Mn pairs at 5.40 Å)", "energy_meV_per_magnetic_atom": -44}, {"order": "spins opposed in 1/3 of the Cr–Mn pairs at 5.40 Å", "energy_meV_per_magnetic_atom": -15.8}, {"order": "parallel spins", "energy_meV_per_magnetic_atom": 0}]}, "structure": {"cell": {"a": 10.797}, "sites": [["Cs", "4a", 0, 0, 0], ["Mn", "4c", 0.25, 0.25, 0.25], ["Cr", "4d", 0.75, 0.75, 0.75], ["C", "24g", 0.5609, 0.25, 0.25], ["N", "24g", 0.0466, 0.25, 0.25]], "relaxed_in": "r²SCAN", "starting_structure": "a calculated one from the Materials Project"}, "ground_state": {"method": "r²SCAN", "program": "dft", "energy_above_hull_meV_per_atom": 244}, "notes_on_the_results": {"notes": ["By their coarse meshes of k-points, the list's energies can be several meV off.", "Spins are opposed in all of the Cr–Mn pairs at 5.40 Å and in none of the Cr–Cr pairs at 7.63 Å.", "This is the lowest state found from 19 collinear starts. The list's distances and energies, per Mn or Cr atom, are from rougher runs with fewer k-points, on one structure close to the final one. With the two compared states relaxed and with the full k-points, this state lies 42 meV per Mn or Cr atom below parallel spins.", "Without a U, the gap in r²SCAN of a compound with moments on an open d shell can be several times too narrow."]}}